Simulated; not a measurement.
{"formula": "Cs3LaCl6", "space_group": "C2/c", "property": "relaxed structure and formation energy", "method": {"name": "r²SCAN+rVV10", "program": "dft"}, "notes": ["A learned potential took the relaxation's first steps, and DFT finished it. No distortion of lower symmetry was looked for, except any that an order of spins or orbitals brings, so the crystal may be unstable against one.", "The hull is built from a list of measured and predicted phases of these elements, in the same method. Most of those were relaxed by a learned potential and then loosely by DFT, which in a few left the potential's cell as it was.", "A label such as Cs1 counts that element's sites, in the structure's order.", "The formation energy is relative to bcc Cs, double hcp La and Cl₂ molecules.", "The gap of a halide in r²SCAN+rVV10 is typically 25 to 35% too narrow, by our tests."], "values": {"formation_energy_eV_per_atom": -2.567, "energy_above_hull_meV_per_atom": 18, "cohesive_energy_eV_per_atom": 4.01, "band_gap_eV": 5.17, "gap_is_direct": true, "least_direct_gap_eV": 5.17, "density_g_per_cm3": 3.46, "volume_Å3_per_atom": 36.05, "magnetic_order": "none", "dimensions_of_bonding": 3, "is_polar": false, "nearest_neighbours_Å": {"La–Cl": 2.75, "Cs–Cl": 3.36}, "neighbours": {"Cs1": "9 Cl at 3.55 to 3.93 Å [1 more Cl at 4.40 Å]", "Cs2 and Cs3": "8 Cl at 3.36 to 3.72 Å", "La1 and La2": "6 Cl at 2.75 to 2.80 Å [LaCl₆ octahedron, angles 82 to 98°]", "Cl1, Cl3, Cl4, Cl5 and Cl6": "1 La at 2.75 to 2.80 Å and 4 Cs at 3.36 to 3.93 Å", "Cl2": "1 La at 2.80 Å and 5 Cs at 3.37 to 3.88 Å"}, "lowest_mixture_of_other_formulas": [{"formula": "Cs2LaCl5", "space_group": "Pnma", "share_of_atoms": 0.8, "formation_energy_eV_per_atom": -2.646, "structure_is_from": "the Materials Project"}, {"formula": "CsCl", "space_group": "Pm-3m", "share_of_atoms": 0.2, "formation_energy_eV_per_atom": -2.341, "structure_is_from": "the Materials Project"}], "energy_above_that_mixture_meV_per_atom": 18}, "structure": {"cell": {"a": 27.244, "b": 8.221, "c": 13.04, "beta": 99.11}, "sites": [["Cs", "8f", 0.0494, 0.2074, 0.9227], ["Cs", "8f", 0.1552, 0.1863, 0.6445], ["Cs", "8f", 0.1597, 0.3208, 0.2966], ["La", "4c", 0.25, 0.25, 0], ["La", "4e", 0, 0.2966, 0.25], ["Cl", "8f", 0.0575, 0.2584, 0.442], ["Cl", "8f", 0.0598, 0.0564, 0.1807], ["Cl", "8f", 0.0593, 0.4486, 0.6992], ["Cl", "8f", 0.1728, 0.0411, 0.9179], ["Cl", "8f", 0.171, 0.4498, 0.0303], ["Cl", "8f", 0.2494, 0.1077, 0.1946]], "relaxed_in": "r²SCAN+rVV10", "before_relaxation": {"source": "a calculated one from the Materials Project", "space_group": "C2/c", "cell": {"a": 27.415, "b": 8.366, "c": 13.384, "beta": 99.75}, "sites": [["Cs", "8f", 0.0505, 0.2469, 0.933], ["Cs", "8f", 0.1535, 0.1852, 0.6455], ["Cs", "8f", 0.162, 0.3136, 0.3013], ["La", "4c", 0.25, 0.25, 0], ["La", "4e", 0, 0.2921, 0.25], ["Cl", "8f", 0.0578, 0.2853, 0.4401], ["Cl", "8f", 0.059, 0.062, 0.1782], ["Cl", "8f", 0.0599, 0.4586, 0.7002], ["Cl", "8f", 0.1702, 0.0522, 0.9204], ["Cl", "8f", 0.1761, 0.4603, 0.0346], ["Cl", "8f", 0.2498, 0.109, 0.19]]}}, "notes_on_the_results": {"notes": ["Another structure of this formula, one built by analogy with a form of Cs₃LaI₆, in space group P4_2/m, lies 2 meV per atom below the crystal, which counts as a tie, and its volume is about 2% smaller.", "No moments survive from a start with parallel spins.", "The band gap is direct, at the zone-boundary point k = (0.5, 0.5, 0). The conduction bands are as low at the zone-boundary point k = (0.5, 0.5, −0.5), to within 0.01 eV. Here k is in the reciprocal axes of the conventional cell."], "on_the_method": {"known_error": "On compounds with a large volume per atom in our tests, it missed measured formation enthalpies by 0.06 eV per atom and volumes by 1.7% on average. Its competing phases and elements may have used any of our builds. Put on one zero, their energies agreed within 0.13 meV per atom in nine of ten, but about one magnetic run in fifty ended in another state."}}, "run_times": {"relaxation_and_ground_state": ["The learned potential PET-MAD, first guess at the structure, which DFT may not use (40 atoms): 16 s on 4 vCPUs (AMD EPYC).", "r²SCAN+rVV10 single point (40 atoms, 9 k-points, spin-polarised): 18 s on 16 vCPUs (AMD EPYC).", "r²SCAN+rVV10 relaxation, 2 runs (40 atoms): 25 s (36 k-points, 2 steps) and 34 s (9 k-points, 7 steps) on 16 vCPUs (AMD EPYC).", "r²SCAN+rVV10 single point with band energies, 2 runs (40 atoms, 9 k-points): 33 s (bands at 31 k-points) and 49 s (bands at 47 k-points) on 16 vCPUs (AMD EPYC).", "Together these used 43 vCPU-minutes."]}}